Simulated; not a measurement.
{"formula": "CdGa4As4S", "space_group": "R3m", "property": "point defect", "of": {"defect": "Mg on Ga's site", "site": ["Ga", "3a", 0, 0, 0.5984]}, "method": {"name": "r²SCAN supercell at one k-point, searched from several starting structures in PBEsol, corrected for its size, and set against HSE06's band edges", "program": "VASP 6.6.1, with our DFT code for the band edges and the permittivity, and pydefect 0.10.1 for the correction", "known_error": "Twenty-four acceptors' levels were 0.26 eV from measured ones on average, and mostly too deep; formation energies were 0.5 eV off for Schottky and Frenkel pairs, nearly all in halides, and a like calculation of neutral oxygen vacancies was 0.8 eV off."}, "notes": ["Only the nearest neighbours are listed, so longer bonds may be left out."], "values": {"host_band_gap_eV": 1.24, "stable_charges": [0, -1], "transition_levels": [{"charges": "0/-1", "above_valence_band_eV": 0.04, "below_conduction_band_eV": 1.2, "kind": "shallow acceptor"}], "formation_energy_with_fermi_level_at_valence_band_top_eV": {"0": 1.29, "-1": 1.33}, "formation_energy_with_fermi_level_in_mid_gap_eV": 0.71, "growth_for_these_energies": {"favours_the_defect": "most", "chemical_potentials_from_elements_at_0_K_eV": {"Mg": -1.97, "Ga": -0.8}, "in_equilibrium_with": ["the phases into which the crystal would decompose, in its place", "solid GaAs from the Materials Project", "solid Cd₃As₂ from the Materials Project", "solid CdAs₂ from the Materials Project", "solid MgS from the Materials Project"]}}, "structure": {"cell": {"a": 4.02, "c": 49.762}, "sites": [["Cd", "3a", 0, 0, 0], ["Ga", "3a", 0, 0, 0.1997], ["Ga", "3a", 0, 0, 0.4016], ["Ga", "3a", 0, 0, 0.5984], ["Ga", "3a", 0, 0, 0.8006], ["As", "3a", 0, 0, 0.0521], ["As", "3a", 0, 0, 0.2492], ["As", "3a", 0, 0, 0.4512], ["As", "3a", 0, 0, 0.8502], ["S", "3a", 0, 0, 0.6447]], "relaxed_in": "r²SCAN", "starting_structure": "a calculated one from the Materials Project"}, "ground_state": {"method": "r²SCAN", "program": "our DFT code", "energy_above_hull_meV_per_atom": 7, "magnetic_order": "none"}, "notes_on_the_results": {"notes": ["Charges from +1 to −1 were calculated, in a supercell of 70 atoms whose images lie 10.6 Å apart. There, at one mean-value k-point, away from Γ, VASP relaxed eight defect structures with PBEsol, and then, with r²SCAN, the best at each charge that the defect held. A relaxation stops, often at its first step in the second functional, once it is predicted to gain under 4 meV more in the first or 8 meV in the second, and that gain is counted. One that runs out of steps may have up to 50 meV left. The size correction (after Kumagai and Oba) uses a static permittivity of 12.7 to 13.0 by axis. Of three sites it is on the one that is lowest at a charge of −1, by 0.36 and 0.63 eV in PBEsol. Its other charges were started only there, and on another site its levels may differ. Of the four sites that Ga has, only three were calculated.", "Aligned by the mean electrostatic potential, HSE06's valence-band top lies 0.17 eV below r²SCAN's, and its conduction-band bottom 0.22 eV above r²SCAN's, whose gap is 0.85 eV with the supercell's settings. Unless it is said below, a deep level stays put while those edges move, so its depth changes by that edge's shift.", "The level (0/−1) is shallow: no deeper state of its hole was found by a search that began in PBEsol, and a hydrogen-like model with a calculated band mass of 0.44 free-electron masses binds it by roughly 0.036 eV.", "At a charge of −1, it has 1 S at 2.36 Å and 3 As at 2.54 Å, where Ga had 1 S at 2.30 Å and 3 As at 2.45 Å.", "These energies put the crystal 7 meV per atom above its competing phases of other formulas, which is within the functional's error, so it is taken as level with them, which narrows the chemical potentials' range or fixes them.", "The remaining notes are on the crystal's structure and ground state.", "At its size, the gap in r²SCAN is typically 20 to 40% too narrow, by our tests, and can be under half the real one."]}, "run_times": {"this_property": ["Our DFT code, r²SCAN single point (10 atoms, 49 k-points): 11 s on 4 vCPUs (AMD EPYC).", "Our DFT code, HSE06 single point (10 atoms, 100 k-points): 47 min on 16 vCPUs (AMD EPYC).", "Our DFT code, r²SCAN single point with band energies (10 atoms, 100 k-points, bands at 4 k-points): 13 s on 4 vCPUs (AMD EPYC).", "Our DFT code, r²SCAN DFPT Γ-point phonons, permittivity and Born charges with their ground state (10 atoms, 121 k-points, 484-point k-mesh for the density and further k-points of its own for the field's response): 3.7 min on 16 vCPUs (AMD EPYC).", "pydefect, finite-size charge corrections, 7 runs: 2 to 3 s each on 4 vCPUs (AMD EPYC), summing to 15 s.", "Its runs, timed or not, include those on the perfect crystal, and any on an element, but not those behind its hull of competing phases."]}}